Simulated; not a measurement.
{"formula": "V2CSb", "space_group": "R-3m", "property": "electric field gradients and quadrupole couplings", "method": {"name": "r²SCAN", "program": "dft", "known_error": "In our tests on 74 crystals, none a known magnet or with a U, 83 quadrupole couplings lay typically 10% from the measured ones, but small ones can be far off, and in four salts with nearly degenerate d orbitals Fe's Mössbauer splittings were mostly 1.6 to 3 times too large."}, "notes": ["The gradients are for atoms at rest. Vzz is the tensor's principal value of largest size. A coupling is the size of eQVzz/h, for the isotope's tabulated quadrupole moment Q (Stone, IAEA, INDC(NDS)-0833, 2021).", "Spin–orbit coupling is left out, which can move the gradients at and beside Sb. In our tests it moved some heavy elements' by next to nothing, and Bi's in Bi₂Se₃ by over half.", "The gradients are those of the magnetic state, whose order, uneven filling of the orbitals or slight distortion can give a site a gradient or an asymmetry that the structure's symmetry forbids. Where it makes a site's atoms differ, the largest is given. An NQR line leaves out the hyperfine field of that order, which would split it.", "The remaining notes are on the crystal's structure and ground state.", "r²SCAN can give a metal moments that are too large, or that the real one lacks, and can choose the wrong order."], "caution": "Some of these results are doubtful; see the notes after them.", "values": {"sites": {"V": {"Vzz_1e21_V_per_m2": 0.3, "asymmetry": 0.0, "isotope": "51V", "quadrupole_coupling_size_MHz": 0.375, "highest_NQR_line_MHz": 0.08}, "C": {"Vzz_1e21_V_per_m2": 0.19, "asymmetry": 0.0}, "Sb": {"Vzz_1e21_V_per_m2": -25.2, "asymmetry": 0.0, "Vzz_axis": "along c", "isotope": "121Sb", "quadrupole_coupling_size_MHz": 330, "highest_NQR_line_MHz": 99.1}}}, "structure": {"cell": {"a": 3.164, "c": 19.078}, "sites": [["V", "6c", 0, 0, 0.2836], ["C", "3a", 0, 0, 0], ["Sb", "3b", 0, 0, 0.5]], "relaxed_in": "r²SCAN", "starting_structure": "a calculated one from the Alexandria database"}, "ground_state": {"method": "r²SCAN", "program": "dft", "energy_above_hull_meV_per_atom": 96, "magnetic_order": "antiferromagnetic"}, "notes_on_the_results": {"notes": ["By Löwdin's projections, Sb's p orbital along the axis of Vzz holds 1.36 electrons, and the two across it 1.07 each on average. These counts move charge from anions to cations, so they compare only between sites with like neighbours, and to about 0.03 electron. In our tests such counts followed large changes of a gradient, but not always those of about 10%.", "At V and C, a coarser mesh of k-points may change the gradient by up to a quarter, or by 0.04 × 10²¹ V/m² where it is small."]}, "run_times": {"this_property": ["r²SCAN single point with electric field gradients, 2 runs (8 atoms, spin-polarised): 21 s (1,600 k-points) and 76 s (4,563 k-points) on 16 vCPUs (AMD EPYC).", "r²SCAN single point (8 atoms, 1,024 k-points, spin-polarised): 15 s on 16 vCPUs (AMD EPYC).", "Together these used 30 vCPU-minutes."]}}